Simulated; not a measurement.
{"formula": "Cr4ZnC2As", "space_group": "P-6m2", "property": "altermagnetism and spin splitting", "method": {"name": "r²SCAN", "program": "dft", "known_error": "Its classing of a given order agreed with a second analysis for all 137 antiferromagnets in our tests, so it is as sure as the calculated order and structure."}, "notes": ["The remaining notes are on the crystal's structure and ground state.", "r²SCAN puts the magnetic metals Cr, Fe and Co too low in energy beside many of their compounds, so one that has been made can seem unstable, most of all where that element is among its competing phases.", "r²SCAN can give a metal moments that are too large, or that the real one lacks, and can choose the wrong order."], "structure": {"cell": {"a": 3.048, "c": 11.968}, "sites": [["Cr", "2g", 0, 0, 0.3458], ["Cr", "2h", "1/3", "2/3", 0.1764], ["Zn", "1a", 0, 0, 0], ["C", "2i", "2/3", "1/3", 0.26], ["As", "1d", "1/3", "2/3", 0.5]], "relaxed_in": "r²SCAN", "starting_structure": "a calculated one from the Open Quantum Materials Database"}, "values": {"is_altermagnet": false, "largest_spin_moment_within_a_sphere_μB": 2.03, "best_other_order_less_best_altermagnet_meV_per_magnetic_atom": -28}, "ground_state": {"method": "r²SCAN", "program": "dft", "energy_above_hull_meV_per_atom": 102, "magnetic_order": "antiferromagnetic"}, "notes_on_the_results": {"notes": ["In the calculated order, spins are opposed in all of the Cr1–Cr2 pairs at 2.68 Å and in none of the Cr1–Cr1 pairs at 3.05 Å. An element's sites are numbered as they come in the structure. The real crystal's pattern can be another.", "It isn't an altermagnet, since a translation takes one spin's atoms to the other's, which makes the two spins' bands the same at every k-point. Of the orders that were searched, the best altermagnet lies 28 meV per Cr higher. That compares the best order of each sort on the structure and k-points of the search's rougher runs, and so leaves out what each gains by relaxing."]}}